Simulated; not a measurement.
{"formula": "WAl5", "space_group": "P6_322", "property": "Seebeck coefficient against doping and temperature", "of": {"carriers": "holes"}, "method": {"name": "Boltzmann equation at a constant relaxation time, on HSE06's bands with spin–orbit coupling, as our own script fitted them to its levels and r²SCAN's", "program": "The DFT code and BoltzTraP2 26.3.1", "known_error": "In our tests on five undoped semimetals at 300 K, it had the wrong sign in two, and missed the measured coefficients by 8 to 79 μV/K, while it gave another, Fe₂VAl, a false gap of about 1 eV. In later tests with the DFT code on ScAs and WSi₂, whose bands overlap by over 1 eV, it had the right signs, and missed their small coefficients by up to 7 μV/K. Our only test on a doped crystal whose bands overlap by over 0.1 eV in r²SCAN was Cu₃SbSe₄, which is really a semiconductor, and there it missed measured coefficients by up to 370 μV/K. Our checks add no k-points between the lines that a note describes, so a value can occasionally be off by several times what they show, above all where many bands cross near an edge, as in a supercell."}, "notes": ["Each mass is that of one parabolic band with as many holes and the same conductivity or Seebeck coefficient. Those are of the holes alone, and count the undoped crystal's own among them.", "The values without an axis are for grains of all orientations side by side.", "While one sign of carrier conducts, the coefficient depends on how the relaxation time changes with energy, and not on its length. The second set of values has scattering in proportion to the density of states, which in doped crystals missed measurements by more, nearly always falling short, and sometimes had the wrong sign. Among undoped semimetals it had the measured sign in CoSi, NbP, NbAs, TaAs and ScAs, but on r²SCAN's bands not in Fe₂VAl.", "Doping only moves the Fermi level in the static crystal's bands, which is crude at 10²¹ per cm³. Phonon drag and polarons are left out, and whether the crystal can be so doped or so heated isn't calculated."], "caution": "Some of these results are doubtful; see the notes after them.", "values": {"net_doping_per_cm3": [1e+18, 1e+19, 1e+20, 1e+21], "seebeck_coefficient_microvolt_per_K": {"300 K": [0, 0, 1, 1], "600 K": [0, 0, 0, 0], "900 K": [-1, -1, -1, -1]}, "seebeck_coefficient_with_scattering_by_density_of_states_microvolt_per_K": {"300 K": [16, 16, 15, 9], "600 K": [26, 26, 25, 15], "900 K": [29, 29, 28, 19]}, "seebeck_coefficient_by_axis_microvolt_per_K": {"a": {"300 K": [1, 1, 1, 2], "600 K": [2, 2, 2, 2], "900 K": [1, 1, 2, 2]}, "c": {"300 K": [-2, -2, -2, -2], "600 K": [-5, -5, -5, -5], "900 K": [-8, -8, -8, -9]}}, "conductivity_over_relaxation_time_1e18_per_ohm_m_s": {"300 K": [370, 370, 370, 370], "600 K": [370, 370, 370, 370], "900 K": [370, 370, 370, 370]}, "conductivity_over_relaxation_time_by_axis_1e18_per_ohm_m_s": {"a": {"300 K": [390, 390, 390, 400], "600 K": [390, 390, 390, 400], "900 K": [390, 390, 400, 400]}, "c": {"300 K": [320, 320, 320, 310], "600 K": [320, 320, 320, 310], "900 K": [320, 320, 320, 310]}}, "undoped_seebeck_coefficient_microvolt_per_K": {"300 K": 0, "600 K": 0, "900 K": -1}, "undoped_seebeck_coefficient_with_scattering_by_density_of_states_microvolt_per_K": {"300 K": 16, "600 K": 26, "900 K": 29}, "undoped_seebeck_coefficient_by_axis_microvolt_per_K": {"a": {"300 K": 1, "600 K": 2, "900 K": 1}, "c": {"300 K": -2, "600 K": -5, "900 K": -8}}, "undoped_conductivity_over_relaxation_time_1e18_per_ohm_m_s": {"300 K": 370, "600 K": 370, "900 K": 370}, "undoped_conductivity_over_relaxation_time_by_axis_1e18_per_ohm_m_s": {"a": {"300 K": 390, "600 K": 390, "900 K": 390}, "c": {"300 K": 320, "600 K": 320, "900 K": 320}}, "undoped_carriers_of_each_sign_per_cm3": {"300 K": 2.9e+21, "600 K": 2.9e+21, "900 K": 2.9e+21}, "fermi_level_below_the_valence_band_top_eV": {"300 K": [0.69, 0.69, 0.7, 0.81], "600 K": [0.7, 0.7, 0.71, 0.82], "900 K": [0.71, 0.71, 0.72, 0.82]}, "conductivity_mass_in_electron_masses": {"300 K": [0.39, 0.39, 0.4, 0.43], "600 K": [0.4, 0.4, 0.4, 0.43], "900 K": [0.41, 0.41, 0.41, 0.44]}, "seebeck_mass_in_electron_masses": {"300 K": [0.5, 0.49, 0.49, 0.38], "600 K": [0.49, 0.49, 0.48, 0.37], "900 K": [0.48, 0.48, 0.47, 0.35]}, "highest_power_factor_over_relaxation_time_1e10_W_per_m_K2_s": {"300 K": 0.027, "600 K": null}, "doping_at_that_power_factor_per_cm3": {"300 K": 6e+20, "600 K": null}, "seebeck_coefficient_at_that_power_factor_microvolt_per_K": {"300 K": 1, "600 K": null}, "overlap_of_these_bands_eV": 2.01}, "structure": {"cell": {"a": 4.867, "c": 8.837}, "sites": [["W", "2c", "1/3", "2/3", 0.25], ["Al", "2b", 0, 0, 0.25], ["Al", "2d", "1/3", "2/3", 0.75], ["Al", "6g", 0.6625, 0, 0]], "relaxed_in": "r²SCAN", "starting_structure": "a calculated one from the Materials Project"}, "ground_state": {"method": "r²SCAN", "program": "dft", "energy_above_hull_meV_per_atom": 0, "magnetic_order": "none"}, "notes_on_the_results": {"notes": ["The bands are r²SCAN's, corrected by a fit to HSE06's own levels at 60 k-points. Near the edges the fit misses a point that is left out of it by about 11 meV, on average.", "The bands have an overlap of 2.01 eV, against an overlap of 1.83 eV in r²SCAN with spin–orbit coupling. A narrow gap or an overlap can change much with the method, and these results with it.", "Within 0.3 eV of their top, the valence bands have maxima at L (3 valleys). Valleys with a barrier of under 15 meV between them count as one. Where two bands cross, the interpolation can make the crossing look like a valley.", "The sums count the calculated bands' states within 1.2 eV of the band edges, with BoltzTraP2's limit on the Fermi function's argument (fd._FD_XMAX) set to 60. For the second set, our script finds the mean squared velocity at each energy in bins of 0.005 meV, on up to eight randomly shifted k-meshes.", "BoltzTraP2 interpolated the bands from 3,309 k-points that symmetry leaves distinct, and misses further points in and around the overlap by about 2 meV. The crystal's lattice planes lie up to 8.8 Å apart, so each k-point near a band edge was put on a line of 20 across the zone, at right angles to those planes. As a check, the sums were repeated with lines of half as many, and with a Fourier series that is smoother from one line to the next, and on a coarser mesh of the interpolated bands, each time with other random shifts. That changes the given tables of Seebeck coefficients and conductivities by 1% or less, with a coefficient's size taken as at least 86 μV/K and at most 500. Any that it changes by over 5%, or doesn't give, is null, as is an axis's coefficient wherever its conductivity is. So is any mass or power factor that rests on one, or itself changes by over 10%, or whose best doping isn't settled.", "If the real crystal has a gap, even HSE06 may leave it too narrow or closed, since the structure was relaxed without one, which can move the bonds that set it.", "The undoped crystal's own electrons and holes change the coefficient by 10 μV/K or more up to 10²¹ per cm³ at 300 K, up to 10²¹ at 600 K and up to 10²¹ at 900 K, and the second set's often at heavier doping and lower temperature too. Those values, of which some even have their sign reversed, hang on the overlap, and on giving electrons and holes the same relaxation time.", "The undoped values hang on the overlap, and the coefficient above all on the assumption that electrons and holes have the same relaxation time. At 900 K the two sets disagree even in its sign, so the bands alone don't settle it.", "The highest power factor is sought among the dopings of 10¹⁷ to 10²¹ per cm³ that give the coefficient the carriers' own sign, and leave the Fermi level within 0.5 eV of the overlap. At 900 K there is no such doping. At 300 K its coefficient is under 100 μV/K in size, so the carriers' own conduction of heat would leave a poor thermoelectric."]}, "run_times": {"this_property": ["r²SCAN+SOC single point with band energies, 23 runs (12 atoms, 405 k-points): from 11 s (bands at 8 k-points) to 2.5 min (bands at 189 k-points) on 16 vCPUs, summing to 24 min.", "Gaussian-process model of a hybrid's correction to the bands, 4 runs: 1 to 2 s each on 4 vCPUs (Intel Xeon), summing to 7 s.", "HSE06+SOC single point with band energies, 3 runs (12 atoms, 48 k-points, light settings): from 4.8 min (bands at 16 k-points) to 6.0 min (bands at 20 k-points) on 16 vCPUs (AMD EPYC), summing to 16 min.", "BoltzTraP2, band interpolation and Boltzmann transport, 2 runs (12 atoms, 32 bands, 3,309 irreducible k-points): 4.9 to 5.5 min each on 16 vCPUs (AMD EPYC).", "BoltzTraP2, band interpolation and Boltzmann transport, 2 runs (12 atoms, 32 bands): 3.4 min (2,834 irreducible k-points) and 3.7 min (3,309 irreducible k-points) on 4 vCPUs.", "BoltzTraP2, band interpolation and search for valleys (12 atoms, 32 bands, 669 irreducible k-points): 39 s on 4 vCPUs (AMD EPYC).", "Together these used 14 vCPU-hours."]}}